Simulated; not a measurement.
{"formula": "C12H14CuN4O4", "space_group": "Fdd2", "property": "electric field gradients and quadrupole couplings", "method": {"name": "r²SCAN+rVV10", "program": "dft", "known_error": "In our tests on 74 crystals, none a known magnet or with a U, 83 quadrupole couplings lay typically 10% from the measured ones, but small ones can be far off, and in four salts with nearly degenerate d orbitals Fe's Mössbauer splittings were mostly 1.6 to 3 times too large."}, "notes": ["The gradients are for atoms at rest. Vzz is the tensor's principal value of largest size. A coupling is the size of eQVzz/h, for the isotope's tabulated quadrupole moment Q (Stone, IAEA, INDC(NDS)-0833, 2021). A site's number counts its element's sites in the structure's order.", "The gradients are those of the magnetic state, whose order, uneven filling of the orbitals or slight distortion can give a site a gradient or an asymmetry that the structure's symmetry forbids. Where it makes a site's atoms differ, the largest is given. An NQR line leaves out the hyperfine field of that order, which would split it.", "Our tests had no ²H, and no ¹⁴N in a molecule. Where water or a CH₃, NH₃ or NH₄ group turns, a measured coupling is an average, and can be far smaller.", "The remaining notes are on the crystal's structure and ground state.", "r²SCAN binds monovalent Cu in oxides too weakly against divalent Cu and the metal, by about 0.1 eV for each Cu atom in our test against measurement. So it makes Cu₂O unstable against CuO and Cu, though the real one is stable.", "Without a U, the gap in r²SCAN+rVV10 of a compound with moments on an open d shell can be several times too narrow.", "r²SCAN+rVV10 can choose the wrong magnetic order, or give one to a crystal that really has none."], "caution": "Some of these results are doubtful; see the notes after them.", "values": {"sites": {"Cu": {"Vzz_1e21_V_per_m2": -3.5, "asymmetry": 0.97, "isotope": "63Cu", "quadrupole_coupling_size_MHz": 18.6, "highest_NQR_line_MHz": 10.7}, "C1": {"Vzz_1e21_V_per_m2": 1.24, "asymmetry": 0.69}, "C2": {"Vzz_1e21_V_per_m2": -2.47, "asymmetry": 0.58}, "C3": {"Vzz_1e21_V_per_m2": 3.37, "asymmetry": 0.37}, "C4": {"Vzz_1e21_V_per_m2": -2.11, "asymmetry": 0.98}, "C5": {"Vzz_1e21_V_per_m2": 0.42, "asymmetry": 0.09}, "C6": {"Vzz_1e21_V_per_m2": 1.12, "asymmetry": 0.59}, "O1": {"Vzz_1e21_V_per_m2": -13.6, "asymmetry": 0.47, "isotope": "17O", "quadrupole_coupling_size_MHz": 8.44, "highest_NQR_line_MHz": 2.43}, "O2": {"Vzz_1e21_V_per_m2": 10.3, "asymmetry": 0.58, "isotope": "17O", "quadrupole_coupling_size_MHz": 6.39, "highest_NQR_line_MHz": 1.81}, "N1": {"Vzz_1e21_V_per_m2": 6.23, "asymmetry": 0.84, "isotope": "14N", "quadrupole_coupling_size_MHz": 3.08, "highest_NQR_line_MHz": 2.96}, "N2": {"Vzz_1e21_V_per_m2": 7.58, "asymmetry": 0.3, "isotope": "14N", "quadrupole_coupling_size_MHz": 3.75, "highest_NQR_line_MHz": 3.09}, "H1": {"Vzz_1e21_V_per_m2": 2.67, "asymmetry": 0.21, "isotope": "2H", "quadrupole_coupling_size_MHz": 0.184, "highest_NQR_line_MHz": 0.148}, "H2": {"Vzz_1e21_V_per_m2": 2.78, "asymmetry": 0.05, "isotope": "2H", "quadrupole_coupling_size_MHz": 0.192, "highest_NQR_line_MHz": 0.146}, "H3": {"Vzz_1e21_V_per_m2": 2.8, "asymmetry": 0.04, "isotope": "2H", "quadrupole_coupling_size_MHz": 0.193, "highest_NQR_line_MHz": 0.147}, "H4": {"Vzz_1e21_V_per_m2": 2.82, "asymmetry": 0.03, "isotope": "2H", "quadrupole_coupling_size_MHz": 0.195, "highest_NQR_line_MHz": 0.148}, "H5": {"Vzz_1e21_V_per_m2": 2.75, "asymmetry": 0.04, "isotope": "2H", "quadrupole_coupling_size_MHz": 0.19, "highest_NQR_line_MHz": 0.144}, "H6": {"Vzz_1e21_V_per_m2": 2.75, "asymmetry": 0.03, "isotope": "2H", "quadrupole_coupling_size_MHz": 0.19, "highest_NQR_line_MHz": 0.144}, "H7": {"Vzz_1e21_V_per_m2": 2.81, "asymmetry": 0.03, "isotope": "2H", "quadrupole_coupling_size_MHz": 0.194, "highest_NQR_line_MHz": 0.147}}}, "structure": {"cell": {"a": 22.259, "b": 23.493, "c": 5.023}, "sites": [["Cu", "8a", 0, 0, 0.0058], ["C", "16b", 0.0512, 0.1943, 0.5001], ["C", "16b", 0.0618, 0.151, 0.2898], ["C", "16b", 0.088, 0.4291, 0.3259], ["C", "16b", 0.0929, 0.0941, 0.959], ["C", "16b", 0.1079, 0.1437, 0.1041], ["C", "16b", 0.1247, 0.3159, 0.9862], ["O", "16b", 0.0563, 0.427, 0.1218], ["O", "16b", 0.0768, 0.4617, 0.5246], ["N", "16b", 0.0228, 0.1086, 0.2487], ["N", "16b", 0.0415, 0.0731, 0.0531], ["H", "16b", -0.0131, 0.0973, 0.3667], ["H", "16b", 0.0177, 0.1789, 0.6414], ["H", "16b", 0.035, 0.2343, 0.4138], ["H", "16b", 0.0885, 0.2889, 0.0617], ["H", "16b", 0.0932, 0.2035, 0.6031], ["H", "16b", 0.0948, 0.039, 0.622], ["H", "16b", 0.1048, 0.3477, 0.8557]], "relaxed_in": "r²SCAN+rVV10", "starting_structure": "a measured one from the Crystallography Open Database"}, "ground_state": {"method": "r²SCAN+rVV10", "program": "dft", "energy_above_hull_meV_per_atom": 192, "magnetic_order": "antiferromagnetic"}, "notes_on_the_results": {"notes": ["By Löwdin's projections, Cu's d orbitals hold 9.31 electrons, and dxy + dx²−y² − (dxz + dyz)/2 − dz² is −0.56, with z along the axis of Vzz. These counts move charge from anions to cations, so they compare only between sites with like neighbours, and to about 0.03 electron. A positive imbalance makes Vzz more positive, but uneven p orbitals, which aren't counted, often outweigh it.", "Where the asymmetry is near 1, Vzz's sign and axis say little.", "The remaining notes are on the crystal's structure and ground state.", "Its volume ends 6% smaller than in the measured structure from which it began."]}, "run_times": {"this_property": ["r²SCAN+rVV10 single point with electric field gradients (70 atoms, 81 k-points, spin-polarised): 2.8 min on 16 vCPUs (AMD EPYC).", "r²SCAN+rVV10 single point (70 atoms, 81 k-points, spin-polarised): 3.2 min on 16 vCPUs (AMD EPYC).", "Together these used 96 vCPU-minutes."]}}